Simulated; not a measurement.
{"formula": "Sc2Pd3Ga5", "space_group": "Cmc2_1", "property": "plasma frequency and Fermi velocity", "method": {"name": "r²SCAN", "program": "The DFT code and BoltzTraP2 26.3.1", "known_error": "In our tests on 28 metals, its plasma frequencies missed the measured ones by 13% in the median and were mostly too high, most of all in the magnets Fe and FeSn, at 1.7 and 2.6 times the measured."}, "notes": ["BoltzTraP2 interpolated the bands from 307 irreducible k-points. The sums over the Fermi surface are at 300 K, without spin–orbit coupling. The plasma frequency is Drude's, unscreened. All electrons are taken to have one mean free path λ, which isn't calculated. Correlations that make electrons heavier are left out."], "structure": {"cell": {"a": 4.258, "b": 24.359, "c": 6.458}, "sites": [["Sc", "4a", 0, 0.0145, 0], ["Sc", "4a", 0, 0.3262, 0.017], ["Pd", "4a", 0, 0.1039, 0.7273], ["Pd", "4a", 0, 0.2758, 0.5288], ["Pd", "4a", 0, 0.4475, 0.786], ["Ga", "4a", 0, 0.1044, 0.3288], ["Ga", "4a", 0, 0.2051, 0.8169], ["Ga", "4a", 0, 0.2084, 0.234], ["Ga", "4a", 0, 0.3785, 0.4838], ["Ga", "4a", 0, 0.452, 0.186]], "relaxed_in": "r²SCAN", "starting_structure": "a calculated one from the Alexandria database"}, "values": {"plasma_frequency_eV": 3.89, "rms_fermi_velocity_1e5_m_per_s": 5.17, "resistivity_times_mean_free_path_1e-16_ohm_m2": 17.6, "lowest_plasma_frequency_eV": 2.13, "highest_plasma_frequency_eV": 5.32, "resistivity_times_mean_free_path_along_best_axis_1e-16_ohm_m2": 9.73, "resistivity_times_mean_free_path_along_worst_axis_1e-16_ohm_m2": 54.2}, "ground_state": {"method": "r²SCAN", "program": "dft", "energy_above_hull_meV_per_atom": 45, "magnetic_order": "none"}, "notes_on_the_results": {"notes": ["The plasma frequency is 5.32 eV along a, 3.56 along c and 2.13 along b, with a root mean square of 3.89. On their own k-mesh, these sums have 0.36 states per eV and atom at the Fermi level.", "The resistivity times λ is 9.73 × 10⁻¹⁶ Ω m² along a, 20.1 along c and 54.2 along b, with a harmonic mean of 17.6."]}, "run_times": {"this_property": ["r²SCAN single point with band energies, 5 runs (20 atoms, 162 k-points): from 42 s (bands at 62 k-points) to 2.3 min (bands at 320 k-points) on 16 vCPUs, summing to 7.2 min.", "BoltzTraP2, band interpolation and Boltzmann transport, 3 runs (20 atoms, 12 bands): from 3 s (62 irreducible k-points) to 4 s (307 irreducible k-points) on 4 vCPUs (AMD EPYC), summing to 11 s.", "Together these used 1.9 vCPU-hours."]}}